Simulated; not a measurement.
{"formula": "LaAgOS", "space_group": "P4bm", "property": "lattice thermal conductivity", "of": {"temperature_K": 600}, "method": {"name": "the phonons' Boltzmann equation with three-phonon, four-phonon and isotope scattering, and wave-like tunnelling between branches, on forces from r²SCAN", "program": "The DFT code, phono3py 4.13 and FourPhonon 1.3, with our own scripts for the force constants", "known_error": "In our tests near 300 K, some in PBEsol, crystals that were too anharmonic for this method or had imaginary modes came out at 0.3 to 4 times the measured value."}, "notes": ["The crystal is taken as perfectly ordered, and any mixing of its elements on one kind of site, as in a solid solution, would usually lower the conductivity, and greatly if their masses differ widely.", "An element's sites are numbered in the order in which the structure lists them.", "Wavevectors q are in the reciprocal axes of the conventional cell.", "The remaining notes are on the crystal's structure and ground state.", "r²SCAN puts Cu's and Ag's filled d levels too high, so such a compound's gap is typically 0.6 to 1.1 eV too narrow, and can close."], "caution": "Some of these results are doubtful; see the notes after them.", "values": {"conductivity_W_per_m_K": null}, "structure": {"cell": {"a": 5.73, "c": 9.263}, "sites": [["Ag", "4c", 0.1933, 0.6933, 0], ["La", "2a", 0, 0, 0.3728], ["La", "2b", 0.5, 0, 0.6405], ["O", "4c", 0.2496, 0.7496, 0.5097], ["S", "2a", 0, 0, 0.8203], ["S", "2b", 0.5, 0, 0.2116]], "relaxed_in": "r²SCAN", "starting_structure": "a calculated one from the Open Quantum Materials Database"}, "ground_state": {"method": "r²SCAN", "program": "dft", "energy_above_hull_meV_per_atom": 0, "magnetic_order": "none"}, "notes_on_the_results": {"notes": ["The conductivity isn't settled, since at 600 K the calculated widths of its phonons are on average 21.9% of their frequencies, counting none as over 100%, and we trust this perturbation theory only up to 8%. Without four-phonon scattering, whose calculated rates are unsure once they are so high, the mean width would be 13.0%. The fitted force constants give no imaginary phonon.", "The solution itself came to 0.87 W/(m K), as a mean over directions. That and the figures below may be far off, and count as no values. In our tests, crystals that were too anharmonic mostly came out at 0.4 to 0.9 times their measured conductivities, but CuI at 4 times. The force constants were fitted to the forces in 86 randomly displaced supercells, with Born charges found by perturbation theory with r²SCAN.", "By direction, the solution came to 1.18 W/(m K) in the plane of a and b, and 0.25 along c.", "The heat capacity is 2.12 MJ/(m³ K). In displacements as large as classical thermal motion's, the cubic forces are 23% of the harmonic ones. The strongest bonds set that figure, which says little of a loosely held atom. Over all the modes, most of which carry little heat, the phonons' widths are on average 21.9% of their frequencies, and would be 13.0% without four-phonon scattering. Four-phonon collisions make 18% of the scattering of those that carry the heat.", "Half of the heat is carried by phonons below 334 cm⁻¹, and nine tenths below 446, in a spectrum that reaches 544. Half is carried by free paths of over 1.1 nm, in modes that hold 8.0% of the heat capacity. Half is carried by phonons that are faster than 2.7 km/s, and half by those that live longer than 0.36 ps. These medians follow whichever modes still carry the heat, so more scattering can raise them. Those figures are of the mean over directions. In the worst one, half of the heat is carried by modes that hold 0.28% of the heat capacity, and the carriers' velocities have a median component that way of 1.6 km/s, and their lifetimes a median of 0.38 ps. In the best, those are 4.1%, 2.4 km/s and 0.36 ps.", "By frequency, 59% of the heat is carried below 350 cm⁻¹, and from there, in steps of 50 cm⁻¹, the shares are 25, 6 and 6%, with 4% above 500. By branch, counted from the lowest at each wavevector, the first 6 carry 2, 2, 2, 1, 2 and 1%, and the other 42 together 90%.", "These are the 8 modes with the largest shares of the heat on this mesh of 405 wavevectors, each with its number of equivalent wavevectors, its frequency, speed and lifetime, and their joint share: branch 43 at q = (1/9, 0, 1/5), ×8, 362 cm⁻¹, 11 km/s, 0.41 ps, 2.4%; branch 43 at q = (1/9, 1/9, 2/5), ×8, 360 cm⁻¹, 7.7 km/s, 0.45 ps, 1.3%; branch 43 at q = (1/9, 1/9, 1/5), ×8, 380 cm⁻¹, 8.1 km/s, 0.38 ps, 1.2%; branch 43 at q = (1/9, 0, 2/5), ×8, 341 cm⁻¹, 8.9 km/s, 0.30 ps, 1.2%; branch 43 at q = (2/9, 1/9, 2/5), ×16, 398 cm⁻¹, 5.5 km/s, 0.32 ps, 0.9%; branch 42 at q = (4/9, 1/9, 2/5), ×16, 362 cm⁻¹, 4.3 km/s, 0.45 ps, 0.9%; branch 42 at q = (4/9, 1/9, 1/5), ×16, 362 cm⁻¹, 4.2 km/s, 0.45 ps, 0.9%; branch 41 at q = (1/3, 1/9, 2/5), ×16, 334 cm⁻¹, 4.2 km/s, 0.44 ps, 0.8%. The modes nearest Γ also stand for the longer waves that the mesh misses, so their shares, and those of the lowest frequencies, depend on the mesh. The four-phonon rates are sampled at random, so the lifetime and share of a mode that is scattered mostly that way can be far off.", "It would be 23% higher without four-phonon scattering, the same with one isotope of each element, and 4% lower by relaxation times, which treat every collision as resisting the flow. Tunnelling between modes gives 34% of it, or 0.29 W/(m K), which is left out of the shares of the heat above. In grains of 100 nm, whose walls scatter every phonon, it is 0.86 W/(m K), or 99% as much. That includes 0.29 W/(m K) of tunnelling, which was calculated again with the walls' scattering added to the modes' widths. Of the heat in those grains, tunnelling aside, half is carried below 334 cm⁻¹ and nine tenths below 446, and the lowest three branches carry 5%. With tunnelling, the conductivity within such a grain is 1.17 W/(m K) along a, 1.17 along b and 0.25 along c. Tunnelling isn't calculated again for the mean values without four-phonon scattering and with one isotope of each element, but is held at 0.29 W/(m K).", "By the fitted force constants, the lowest optical mode at Γ is 25 cm⁻¹, moving the atoms mostly perpendicular to c, with 67% of its kinetic energy on Ag and 25% on La (14% on La1 and 11% on La2); and the lowest mode of the waves that double the cell, at Z, is 11 cm⁻¹, moving the atoms mostly perpendicular to c, with 73% of its kinetic energy on Ag and 21% on La (11% on La2). Under 40 cm⁻¹ the fit can be off by tens of cm⁻¹, and can hide a weak instability. A mode can be low because its atoms are heavy, so these shares needn't show which atom is held most loosely.", "At 600 K its phonons are strongly damped. Heat then also shifts their frequencies, which is left out, and can change the value by a third or more.", "A separate calculation of its harmonic spectrum, by frozen waves, found no imaginary mode at its own wavevectors.", "The remaining notes are on the crystal's structure and ground state.", "The crystal's relaxation began in space group Pba2 with 16 atoms in the primitive cell, and ended within 0.03 Å of the higher symmetry of space group P4bm."]}, "run_times": {"this_property": ["Drawing of randomly displaced supercells: 1 s on 4 vCPUs (AMD EPYC).", "r²SCAN single point, 16 runs (48 atoms): from 30 s to 66 s (both of those: 4 k-points) on 4 vCPUs (Intel Xeon), summing to 12 min.", "r²SCAN single point, 74 runs: from 7 s (80 atoms, 2 k-points) to 64 s (80 atoms, 6 k-points) on 16 vCPUs, summing to 22 min.", "r²SCAN DFPT permittivity and Born charges with their ground state (16 atoms, 75 k-points, further k-points of its own for the field's response): 37 s on 16 vCPUs (AMD EPYC).", "phono3py and FourPhonon, phonon Boltzmann transport with three-phonon scattering and randomly sampled four-phonon processes, after a fit of force constants to given forces (16 atoms, 405 three-phonon q-points): 2.2 min on 16 vCPUs (AMD EPYC).", "Together these used 7.3 vCPU-hours."]}}